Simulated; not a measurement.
{"formula": "Sm2Mo3O12", "space_group": "C2/c", "property": "effective masses", "method": {"name": "r²SCAN without spin–orbit coupling or phonons, as the bare bands' conductivity masses, averaged over each edge's carriers at 300 K", "program": "Our DFT code and BoltzTraP2 26.3.1"}, "notes": ["A carrier's mass is the harmonic mean over directions.", "The distance to the next band is the least at one k-point, among the states within 0.1 eV of the edge.", "Real 4f levels, which are left out, can lie within the gap, and then take the place of a band edge.", "Coordinates of k are in the reciprocal axes of the conventional cell.", "The remaining notes are on the crystal's structure and ground state.", "Sm is calculated as trivalent, with its 4f electrons held in the core, so their moment and levels are left out. Its PAW file is pslibrary's, regenerated with an added f projector that was set by agreement with VASP.", "Sm's empty 4f level may really lie below the conduction band, and narrow the gap.", "The gap in r²SCAN is usually too narrow, unless a real 4f level lies inside it."], "caution": "Some of these results are doubtful; see the notes after them.", "structure": {"cell": {"a": 7.562, "b": 11.47, "c": 11.587, "beta": 108.93}, "sites": [["Sm", "8f", 0.1665, 0.1233, 0.0911], ["Mo", "4e", 0, 0.8709, 0.25], ["Mo", "8f", 0.1498, 0.3874, 0.5631], ["O", "8f", 0.0434, 0.4622, 0.9102], ["O", "8f", 0.0536, 0.2835, 0.4507], ["O", "8f", 0.1257, 0.2078, 0.8872], ["O", "8f", 0.1425, 0.0439, 0.4565], ["O", "8f", 0.167, 0.0408, 0.7193], ["O", "8f", 0.2415, 0.3123, 0.7026]], "relaxed_in": "r²SCAN", "starting_structure": "a calculated one from the Materials Project"}, "values": {"electron_mass_mₑ": 3.1, "electron_masses_by_direction_mₑ": {"at 9° from a": 1.7, "along b": 4.3, "at 9° from the normal to the ab plane": 6.5}, "electron_density_of_states_mass_mₑ": 4.0, "effective_density_of_conduction_states_at_300_K_per_cm3": 2e+20, "conduction_bottom_at": "Γ", "distance_to_the_next_conduction_band_eV": 0.0, "hole_mass_mₑ": 10, "hole_masses_by_direction_mₑ": {"at 11° from a": 5.4, "at 11° from the normal to the ab plane": 12, "along b": 31}, "hole_density_of_states_mass_mₑ": 13, "effective_density_of_valence_states_at_300_K_per_cm3": 1.1e+21, "valence_top_at": "near k = (0.49, 0, −0.19)", "distance_to_the_next_valence_band_eV": 0.0}, "ground_state": {"method": "r²SCAN", "program": "our DFT code", "energy_above_hull_meV_per_atom": 0, "magnetic_order_without_4f_moments": "none"}, "notes_on_the_results": {"notes": ["The remaining notes are on the crystal's structure and ground state.", "Learned potentials relaxed some other structures of this formula and put them higher, and DFT didn't calculate them, so one may still be lower."], "on_the_method": {"known_error": "We have no test on bands as narrow as its electrons' and holes', whose masses depend strongly on the functional, and whose real carriers often hop as small polarons."}}, "run_times": {"this_property": ["Our DFT code, r²SCAN single point with band energies, 5 runs (34 atoms, 24 k-points): from 20 s (bands at 42 k-points) to 2.1 min (bands at 320 k-points) on 16 vCPUs (AMD EPYC), summing to 5.9 min.", "Our DFT code, r²SCAN single point with band energies (34 atoms, 24 k-points, bands at 1 k-point): 19 s on 4 vCPUs (AMD EPYC).", "BoltzTraP2, band interpolation and Boltzmann transport (34 atoms, 18 bands, 553 irreducible k-points): 8 s on 4 vCPUs (Intel Xeon).", "Together these used 96 vCPU-minutes."]}}